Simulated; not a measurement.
{"formula": "Pd2TeSe3", "space_group": "C2/m", "property": "electric field gradients and quadrupole couplings", "method": {"name": "r²SCAN+rVV10", "program": "dft", "known_error": "In our tests on 74 crystals, 83 quadrupole couplings of various elements lay typically 10% from the measured ones, and within 25% four times in five, though small ones can be far off."}, "notes": ["The gradients are for atoms at rest. Vzz is the tensor's principal value of largest size. A site's number counts its element's sites in the structure's order.", "Spin–orbit coupling is left out, which can move the gradients at and beside Te. In our tests it moved some heavy elements' by next to nothing, and Bi's in Bi₂Se₃ by over half."], "caution": "Some of these results are doubtful; see the notes after them.", "values": {"sites": {"Pd1": {"Vzz_1e21_V_per_m2": null}, "Pd2": {"Vzz_1e21_V_per_m2": null}, "Te": {"Vzz_1e21_V_per_m2": 9.62, "asymmetry": 0.33}, "Se1": {"Vzz_1e21_V_per_m2": 6.55, "asymmetry": 0.65, "Vzz_axis": "at 31° to its shortest bond (to Pd)"}, "Se2": {"Vzz_1e21_V_per_m2": -8.06, "asymmetry": 0.82, "Vzz_axis": "towards a neighbouring Pd"}, "Se3": {"Vzz_1e21_V_per_m2": 3.92, "asymmetry": 0.44, "Vzz_axis": "at 50° to its shortest bond (to Pd)"}}}, "structure": {"cell": {"a": 11.953, "b": 3.834, "c": 11.902, "beta": 112.47}, "sites": [["Pd", "4i", 0.1246, 0, 0.3771], ["Pd", "4i", 0.3702, 0, 0.1203], ["Te", "4i", 0.1154, 0, 0.7214], ["Se", "4i", 0.1416, 0, 0.0251], ["Se", "4i", 0.3554, 0, 0.4757], ["Se", "4i", 0.3994, 0, 0.7721]], "relaxed_in": "r²SCAN+rVV10", "starting_structure": "a calculated one from the Alexandria database"}, "ground_state": {"method": "r²SCAN+rVV10", "program": "dft", "energy_above_hull_meV_per_atom": 8, "magnetic_order": "none"}, "notes_on_the_results": {"notes": ["In 10²¹ V/m², Vzz comes out as +1.86 (asymmetry 0.68) at Pd1 and +2.34 (asymmetry 0.52) at Pd2. That isn't given as a value, since it's what is left of large parts that cancel, on which our codes have disagreed.", "At Se1, a coarser mesh of k-points changes the gradient by 6%.", "At Se3, a coarser mesh of k-points changes the gradient by 8%.", "By Löwdin's projections, Se1's p orbital along the axis of Vzz holds 1.39 electrons, and the two across it 1.47 each on average; Se2's p orbital along the axis of Vzz holds 1.50 electrons, and the two across it 1.42 each on average; Se3's p orbital along the axis of Vzz holds 1.41 electrons, and the two across it 1.45 each on average. These counts move charge from anions to cations, so they compare only between sites with like neighbours, and to about 0.03 electron. In our tests an imbalance of under 0.2 electron followed the gradient poorly.", "At Te, a coarser mesh of k-points may change the gradient by up to a quarter, or by 0.04 × 10²¹ V/m² where it is small.", "Where the asymmetry is near 1, Vzz's sign and axis say little."]}, "run_times": {"this_property": ["r²SCAN+rVV10 single point with electric field gradients, 2 runs (12 atoms): 18 s (432 k-points) and 32 s (864 k-points) on 16 vCPUs (AMD EPYC).", "r²SCAN+rVV10 single point (12 atoms, 432 k-points): 32 s on 16 vCPUs (AMD EPYC).", "Together these used 22 vCPU-minutes."]}}